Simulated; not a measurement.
{"formula": "Mo3AlB4", "space_group": "Pmmm", "property": "relaxed structure and formation energy", "method": {"name": "r²SCAN", "program": "dft", "known_error": "On alloys and other crystals with few anions or none in our tests, it missed measured formation enthalpies by 0.05 eV per atom and volumes by 1.5% on average. Its competing phases and elements may have used any of our builds. Put on one zero, their energies agreed within 0.13 meV per atom in nine of ten, but about one magnetic run in fifty ended in another state."}, "notes": ["A learned potential took the relaxation's first steps, and DFT finished it. No distortion of lower symmetry was looked for, except any that an order of spins or orbitals brings, so the crystal may be unstable against one.", "The hull is built from a list of measured and predicted phases of these elements, in the same method. Most of those were relaxed by a learned potential and then loosely by DFT, which in a few left the potential's cell as it was.", "In our tests the cohesive energies of 22 transition metals missed by 0.4 eV per atom on average, and a compound carries its elements' errors in proportion.", "The states at the Fermi level are averaged over about 0.1 eV.", "A label such as Mo1 counts that element's sites, in the structure's order.", "The formation energy is relative to bcc Mo, fcc Al and α-rhombohedral B.", "Our list of phases has no other structure of this formula, so none was compared."], "values": {"formation_energy_eV_per_atom": -0.442, "energy_above_hull_meV_per_atom": 38, "cohesive_energy_eV_per_atom": 6.1, "band_gap_eV": 0.0, "states_at_fermi_level_per_eV_per_atom": 0.33, "unenhanced_sommerfeld_coefficient_mJ_per_K2_per_mol_of_atoms": 0.77, "density_g_per_cm3": 7.32, "volume_Å3_per_atom": 10.15, "magnetic_order": "none", "dimensions_of_bonding": 3, "is_polar": false, "nearest_neighbours_Å": {"B–B": 1.81, "Mo–B": 2.27, "Al–B": 2.32}, "neighbours": {"Mo1": "12 B (8 at 2.38 and 4 at 2.44 Å) and 8 Mo (4 at 2.96, 2 at 3.08 and 2 at 3.16 Å)", "Mo2": "6 B (2 at 2.27 and 4 at 2.30 Å), 4 Al at 2.75 Å and 7 Mo at 2.96 to 3.31 Å", "Al": "2 B at 2.32 Å (180° apart) and 8 Mo at 2.75 Å", "B1": "2 B at 1.81 Å (116° apart), 6 Mo (4 at 2.30 and 2 at 2.44 Å) and 1 Al at 2.32 Å", "B2": "3 B at 1.81 Å and 6 Mo (2 at 2.27 and 4 at 2.38 Å)"}, "shortest_distances_of_other_pairs_Å": {"Al–Al": 3.08}, "lowest_mixture_of_other_formulas": [{"formula": "MoB2", "space_group": "R-3m", "share_of_atoms": 0.375, "formation_energy_eV_per_atom": -0.449, "structure_is_from": "the Materials Project"}, {"formula": "MoAlB", "space_group": "Cmcm", "share_of_atoms": 0.375, "formation_energy_eV_per_atom": -0.483, "structure_is_from": "the Materials Project"}, {"formula": "MoB", "space_group": "I4_1/amd", "share_of_atoms": 0.25, "formation_energy_eV_per_atom": -0.525, "structure_is_from": "the Materials Project"}], "energy_above_that_mixture_meV_per_atom": 38}, "structure": {"cell": {"a": 3.078, "b": 3.155, "c": 8.364}, "sites": [["Mo", "1a", 0, 0, 0], ["Mo", "2s", 0.5, 0, 0.3024], ["Al", "1g", 0, 0.5, 0.5], ["B", "2r", 0, 0.5, 0.2222], ["B", "2t", 0.5, 0.5, 0.108]], "relaxed_in": "r²SCAN", "before_relaxation": {"source": "a calculated one from the Open Quantum Materials Database", "space_group": "Pmmm", "cell": {"a": 3.09, "b": 3.167, "c": 8.393}, "sites": [["Mo", "1a", 0, 0, 0], ["Mo", "2s", 0.5, 0, 0.3032], ["Al", "1g", 0, 0.5, 0.5], ["B", "2r", 0, 0.5, 0.2222], ["B", "2t", 0.5, 0.5, 0.1082]]}}, "notes_on_the_results": {"notes": ["The relaxed crystal is itself among the listed phases, one built by analogy with a form of Cr₃AlB₄.", "No lower state came from starting with parallel or opposed spins."]}, "run_times": {"relaxation_and_ground_state": ["The learned potential PET-MAD, first guess at the structure, which DFT may not use (8 atoms): 16 s on 4 vCPUs (AMD EPYC).", "r²SCAN single point, 10 runs (8 atoms): from 6 s (384 k-points, light settings) to 14 s (1,056 k-points) on 4 vCPUs (AMD EPYC), summing to 92 s.", "r²SCAN single point, 4 runs (16 atoms, spin-polarised, light settings): from 5 s (240 k-points) to 8 s (252 k-points) on 16 vCPUs (AMD EPYC), summing to 26 s.", "r²SCAN relaxation (8 atoms, 432 k-points, 5 steps): 7 s on 16 vCPUs (AMD EPYC).", "r²SCAN single point with band energies (8 atoms, 560 k-points, bands at 440 k-points): 6 s on 16 vCPUs (AMD EPYC).", "Together these used 18 vCPU-minutes."]}}